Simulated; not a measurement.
{"formula": "CoSb2O6", "space_group": "P4_2/mnm", "property": "vacancy", "of": {"defect": "O vacancy", "site": ["O", "8j", 0.3011, 0.3011, 0.3266], "charge": 0}, "method": {"name": "r²SCAN+U (U = 2.3 eV on Co) supercell, relaxed in a fixed cell", "program": "dft", "known_error": ""}, "notes": ["It is in an antiferromagnetic supercell of 108 atoms that repeats every 10.4 Å.", "With a U, the energy of elemental O has a shift that is fitted to measured formation enthalpies.", "In the compound the chemical potential of O is at most its element's, and wherever it is lower, the vacancy costs less by as much.", "Only the neutral defect was calculated, though in a crystal with a gap a charged one may cost less.", "An element's sites are numbered in the order in which the structure lists them.", "The values leave out spin–orbit coupling.", "The remaining notes are on the crystal's structure and ground state.", "In our tests on oxides, the gap in r²SCAN with a U missed measured ones by 0.5 eV on average, and was about as often too wide as too narrow.", "r²SCAN+U can choose the wrong magnetic order, or give one to a crystal that really has none."], "caution": "Some of these results are doubtful; see the notes after them.", "values": {"formation_energy_with_its_atom_put_in_its_element_eV": 3.96, "element_as": "O₂'s fitted energy", "change_of_net_moment_muB": 0.0}, "structure": {"cell": {"a": 4.671, "c": 9.327}, "sites": [["Co", "2a", 0, 0, 0], ["Sb", "4e", 0, 0, 0.3322], ["O", "4f", 0.3105, 0.3105, 0], ["O", "8j", 0.3011, 0.3011, 0.3266]], "relaxed_in": "r²SCAN+U (U = 2.3 eV on Co)", "starting_structure": "a measured one from the Crystallography Open Database"}, "ground_state": {"method": "r²SCAN+U", "program": "dft", "energy_above_hull_meV_per_atom": 0, "magnetic_order": "antiferromagnetic"}, "notes_on_the_results": {"notes": ["Of the sites that DFT relaxed, the cheapest is O2.", "Relaxing moves the nearest atoms: 2 Sb by 0.02 to 0.17 Å inwards; 1 Co by 0.08 Å outwards.", "The crystal's gap in r²SCAN+U is 1.18 eV, and the vacancy leaves no level deep in it, and no free electrons or holes. Its filled levels lie up to about 0.2 eV above the valence band, so any electrons that it frees lie there or lower.", "Taken as a simple anion's, the vacancy frees two electrons. A U can hold them on single atoms, so relaxations were started with them on chosen atoms, and with none chosen. In the lowest, no single atom with a U takes up much of them. Every start ended in that state. Other placements may be lower.", "A learned potential (PET-OMat) gave DFT its first guesses, and found no other low minimum by pushing the atoms around this vacancy. Also relaxed: another O2, at the same energy (its largest move is Sb's 0.19 Å); O1, 0.08 eV higher (its largest move is Co's 0.11 Å and its highest filled level lies about 0.4 eV above the valence band); another O1, 0.08 eV higher (its largest move is Co's 0.11 Å and its highest filled level lies about 0.4 eV above the valence band)."]}, "run_times": {"this_property": ["The learned potential PET-OMat, relaxations of a supercell with a vacancy (107 atoms, 4 defect positions): 1.8 min on 16 vCPUs (AMD EPYC).", "r²SCAN+U relaxation in a fixed cell, 13 runs (8 k-points, spin-polarised): from 1.8 min (107 atoms, 5 steps) to 4.0 min (107 atoms, 6 steps) on 16 vCPUs, summing to 37 min.", "r²SCAN+U single point (36 atoms, 24 k-points, spin-polarised): 77 s on 4 vCPUs (AMD EPYC).", "r²SCAN+U single point, 5 runs (spin-polarised): from 31 s (36 atoms, 36 k-points) to 3.3 min (107 atoms, 12 k-points) on 16 vCPUs (AMD EPYC), summing to 9.3 min.", "Together these used 13 vCPU-hours.", "Its runs, timed or not, include those on the perfect crystal, but not any shared ones behind its element's energy."]}}